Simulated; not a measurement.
{"formula": "Ru2Rh3Pt2", "space_group": "C2/m", "property": "relaxed structure and formation energy", "method": {"name": "r²SCAN", "program": "dft", "known_error": "On alloys and other crystals with few anions or none in our tests, it missed measured formation enthalpies by 0.05 eV per atom and volumes by 1.5% on average. Its competing phases and elements may have used any of our builds. Put on one zero, their energies agreed within 0.13 meV per atom in nine of ten, but about one magnetic run in fifty ended in another state."}, "notes": ["A learned potential took the relaxation's first steps, and DFT finished it. No distortion of lower symmetry was looked for, except any that an order of spins or orbitals brings, so the crystal may be unstable against one.", "The values with spin–orbit coupling rest on a further run, with no atom moved. All the others leave it out.", "The hull is built from a list of measured and predicted phases of these elements, in the same method. Most of those were relaxed by a learned potential and then loosely by DFT, which in a few left the potential's cell as it was.", "In our tests the cohesive energies of 22 transition metals missed by 0.4 eV per atom on average, and a compound carries its elements' errors in proportion.", "The states at the Fermi level are averaged over about 0.1 eV.", "A label such as Rh1 counts that element's sites, in the structure's order.", "The formation energy is relative to hcp Ru, fcc Rh and fcc Pt.", "Our list of phases has no other structure of this formula, so none was compared."], "structure": {"cell": {"a": 8.592, "b": 3.817, "c": 6.068, "beta": 98}, "sites": [["Ru", "4i", 0.2826, 0, 0.8588], ["Rh", "2a", 0, 0, 0], ["Rh", "4i", 0.1458, 0, 0.4329], ["Pt", "4i", 0.4293, 0, 0.2778]], "relaxed_in": "r²SCAN", "before_relaxation": {"source": "a calculated one from the Alexandria database", "space_group": "C2/m", "cell": {"a": 8.665, "b": 3.857, "c": 6.128, "beta": 98.07}, "sites": [["Ru", "4i", 0.2828, 0, 0.8588], ["Rh", "2a", 0, 0, 0], ["Rh", "4i", 0.1455, 0, 0.4329], ["Pt", "4i", 0.4292, 0, 0.2779]]}}, "values": {"formation_energy_eV_per_atom": -0.003, "energy_above_hull_meV_per_atom": 37, "cohesive_energy_eV_per_atom": 5.76, "band_gap_eV": 0.0, "states_at_fermi_level_per_eV_per_atom": 1.14, "unenhanced_sommerfeld_coefficient_mJ_per_K2_per_mol_of_atoms": 2.68, "density_g_per_cm3": 15.18, "volume_Å3_per_atom": 14.08, "magnetic_order": "none", "formation_energy_with_spin_orbit_eV_per_atom": -0.007, "band_gap_with_spin_orbit_eV": 0.0, "states_at_fermi_level_with_spin_orbit_per_eV_per_atom": 1.13, "dimensions_of_bonding": 3, "is_polar": false, "nearest_neighbours_Å": {"Rh–Pt": 2.67, "Rh–Rh": 2.67, "Ru–Ru": 2.68}, "neighbours": {"Ru": "2 Ru at 2.68 Å, 4 Pt (1 at 2.68, 2 at 2.69 and 1 at 2.72 Å) and 6 Rh at 2.68 to 2.73 Å [cuboctahedron]", "Rh1": "4 Pt at 2.67 Å, 6 Ru (2 at 2.68 and 4 at 2.72 Å) and 2 Rh at 2.75 Å [cuboctahedron]", "Rh2": "4 Rh (2 at 2.67, 1 at 2.74 and 1 at 2.75 Å), 3 Ru (1 at 2.69 and 2 at 2.73 Å) and 5 Pt (3 at 2.73 and 2 at 2.74 Å) [cuboctahedron]", "Pt": "7 Rh (2 at 2.67, 3 at 2.73 and 2 at 2.74 Å), 4 Ru (1 at 2.68, 2 at 2.69 and 1 at 2.72 Å) and 1 Pt at 2.80 Å [cuboctahedron]"}, "lowest_mixture_of_other_formulas": [{"formula": "Ru3Rh5Pt4", "space_group": "Pmm2", "share_of_atoms": 0.571, "formation_energy_eV_per_atom": -0.043, "structure_is_from": "our own calculations"}, {"formula": "RuRh2Pt", "space_group": "P4/mmm", "share_of_atoms": 0.381, "formation_energy_eV_per_atom": -0.04, "structure_is_from": "our own calculations"}, {"formula": "Ru", "share_of_atoms": 0.048}], "energy_above_that_mixture_meV_per_atom": 37}, "notes_on_the_results": {"notes": ["No lower state came from starting with parallel or opposed spins."]}, "run_times": {"relaxation_and_ground_state": ["The learned potential PET-MAD, first guess at the structure, which DFT may not use (7 atoms): 13 s on 4 vCPUs (Intel Xeon).", "r²SCAN single point, 15 runs (7 atoms): from 8 s (360 k-points, light settings) to 39 s (360 k-points, spin-polarised, light settings) on 4 vCPUs, summing to 5.0 min.", "r²SCAN single point, 6 runs: from 6 s (7 atoms, 972 k-points) to 31 s (14 atoms, 180 k-points, spin-polarised, light settings) on 16 vCPUs, summing to 1.9 min.", "r²SCAN relaxation, 2 runs (7 atoms): 10 s (400 k-points, 5 steps) and 18 s (972 k-points, 4 steps) on 16 vCPUs (Intel Xeon).", "r²SCAN single point with band energies (7 atoms, 480 k-points, bands at 593 k-points): 8 s on 16 vCPUs (AMD EPYC).", "r²SCAN single point with density of states (7 atoms, 240 k-points, 1,920-point k-mesh for the density of states): 16 s on 16 vCPUs (Intel Xeon).", "r²SCAN+SOC single point with density of states (7 atoms, 240 k-points, 1,920-point k-mesh for the density of states): 70 s on 16 vCPUs (Intel Xeon).", "Together these used 84 vCPU-minutes."]}}